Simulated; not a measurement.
{"formula": "MnNi3", "space_group": "Pm-3m", "property": "dilute substitutional solute", "of": {"solute": "Ba"}, "method": {"name": "r²SCAN supercell, relaxed in a fixed cell and corrected for its strain", "program": "dft", "known_error": "In pure non-magnetic metals, plain r²SCAN missed 22 measured heats of solution by 0.13 eV on average and up to 0.5, 32 changes of volume by 0.6 Å³ and up to 3.8, with transition metals' the worst, and 18 bindings with a vacancy by 0.07 eV and up to 0.2, and all three heats at saturation were 0.3 to 0.7 eV too high; no compound was checked; no magnet was checked in this functional."}, "notes": ["One atom of Ba took the place of one of Mn or Ni in a ferromagnetic supercell of 64 atoms that repeats every 10.0 Å, and the atoms were relaxed in the fixed cell. Each of two unlike sites was calculated.", "The remaining notes are on the crystal's structure and ground state.", "r²SCAN can give a metal moments that are too large, or that the real one lacks, and can choose the wrong order."], "structure": {"cell": {"a": 3.549}, "sites": [["Mn", "1a", 0, 0, 0], ["Ni", "3c", 0, 0.5, 0.5]], "relaxed_in": "r²SCAN", "starting_structure": "a measured one from the Crystallography Open Database"}, "values": {"replaces": "Mn", "heat_of_solution_from_its_element_eV": 4.17, "chemical_potential_of_the_replaced_atom_for_that_heat_from_its_element_eV": -0.81, "heat_of_solution_at_saturation_eV": 4.21, "change_of_volume_Å3_per_solute_atom": 15.5}, "ground_state": {"method": "r²SCAN", "program": "dft", "energy_above_hull_meV_per_atom": 0, "magnetic_order": "ferromagnetic"}, "notes_on_the_results": {"notes": ["Its heat of solution on Mn is 4.17 eV, counted from bcc Ba (space group Im-3m). That is for the growth of the host that favours the solute most, with a chemical potential, counted from the element at 0 K, of −0.81 eV for Mn, in equilibrium with elemental Ni. The heat would be 5.04 eV on Ni, in the growth that favours each. So those differences needn't be site preferences. The Ba prefers the site of Mn to that of Ni by 0.99 eV where the host is grown poorest in Mn, and the site of Mn to that of Ni by 0.53 eV where it is poorest in Ni. At saturation the heat on Mn is 4.21 eV, with chemical potentials, counted from the elements at 0 K, of −0.04 eV for Ba and −0.81 eV for Mn, in equilibrium with elemental Ni and solid Ba₂Ni₃ from OQMD. That heat depends on how stable solid Ba₂Ni₃ really is, for which only a predicted structure was used. The higher the heat at saturation, the less dissolves.", "With the Ba on Mn, relaxing moves the nearest atoms: 12 Ni by 0.12 Å outwards. The Ba stays on the site, and as nearest neighbours has 12 Ni at 2.63 Å. By the cell's stress and the host's bulk modulus, each atom of Ba would swell the crystal by 15.5 Å³, or 139% of a mean atom's volume. For the fixed cell's strain, 0.13 eV has been taken off its energy there. For a large misfit, larger cells changed the heats by up to 0.2 eV in our three tests, and may change them by more. The Ba has next to no moment. It changes the crystal's net moment by −5.69 μB.", "On Ni the Ba would change the volume by +19.5 Å³, and has 8 Ni at 2.63 Å and 4 Mn at 2.69 Å.", "No site between the atoms was calculated. Each cell was relaxed again after the Ba had been pushed 0.3 Å off its place, so that no symmetry could hold it. That gained no more than 0.02 eV. A lower form may still have been missed. Zero-point motion and the entropy of vibrations are left out."]}, "run_times": {"this_property": ["Choice of a supercell: 3 s on 16 vCPUs (AMD EPYC).", "r²SCAN single point (4 atoms, 3,456 k-points, spin-polarised): 11 s on 4 vCPUs (AMD EPYC).", "r²SCAN single point, 2 runs (4 atoms, 3,456 k-points, spin-polarised): 12 to 13 s each on 4 vCPUs (AMD EPYC).", "r²SCAN single point, 2 runs (64 atoms, 6×6×6 k-mesh, spin-polarised): 1.9 to 4.2 min each on 16 vCPUs (AMD EPYC).", "r²SCAN relaxation in a fixed cell, 6 runs (64 atoms, 3×3×3 k-mesh, spin-polarised): from 33 s (4 steps) to 5.5 min (5 steps) on 16 vCPUs (AMD EPYC), summing to 14 min.", "Together these used 5.4 vCPU-hours.", "Its runs, timed or not, include those on the perfect crystal, but not any shared ones behind its elements' energies and its competing phases."]}}